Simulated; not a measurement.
{"formula": "KLaTe2", "space_group": "R-3m", "property": "electric field gradients and quadrupole couplings", "method": {"name": "r²SCAN+rVV10", "program": "dft", "known_error": "In our tests on 74 crystals, 83 quadrupole couplings of various elements lay typically 10% from the measured ones, and within 25% four times in five, though small ones can be far off."}, "notes": ["The gradients are for atoms at rest. Vzz is the tensor's principal value of largest size. A coupling is the size of eQVzz/h, for the isotope's tabulated quadrupole moment Q (Stone, IAEA, INDC(NDS)-0833, 2021).", "Spin–orbit coupling is left out, which can move the gradients at and beside Te. In our tests it moved some heavy elements' by next to nothing, and Bi's in Bi₂Se₃ by over half.", "The remaining notes are on the crystal's structure and ground state.", "The gap in r²SCAN+rVV10 is typically 20 to 30% too narrow, by our tests.", "With spin–orbit coupling a gap in r²SCAN+rVV10 is usually too narrow, so it needn't be nearer the real one than the gap without."], "values": {"sites": {"K": {"Vzz_1e21_V_per_m2": -0.58, "asymmetry": 0.0, "isotope": "39K", "quadrupole_coupling_size_MHz": 0.849, "highest_NQR_line_MHz": 0.424}, "La": {"Vzz_1e21_V_per_m2": 1.68, "asymmetry": 0.0, "Vzz_axis": "along c", "isotope": "139La", "quadrupole_coupling_size_MHz": 8.35, "highest_NQR_line_MHz": 1.79}, "Te": {"Vzz_1e21_V_per_m2": 0.29, "asymmetry": 0.0}}}, "structure": {"cell": {"a": 4.686, "c": 24.219}, "sites": [["K", "3a", 0, 0, 0], ["La", "3b", 0, 0, 0.5], ["Te", "6c", 0, 0, 0.2402]], "relaxed_in": "r²SCAN+rVV10", "starting_structure": "a measured one from the Crystallography Open Database"}, "ground_state": {"method": "r²SCAN+rVV10", "program": "dft", "energy_above_hull_meV_per_atom": 0, "magnetic_order": "none"}, "run_times": {"this_property": ["r²SCAN+rVV10 single point with electric field gradients (4 atoms, 256 k-points): 8 s on 4 vCPUs (AMD EPYC)."]}}